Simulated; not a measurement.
{"formula": "HfCo4Ga", "space_group": "F-43m", "property": "orbital make-up of the electronic states", "method": {"name": "r²SCAN, with Löwdin's projections of the states", "program": "our DFT code", "known_error": "In our tests on 61 crystals, our DFT code and VASP agreed within 0.05 eV on a centre and 1 point on a share nine times in ten, but another choice of orbitals often changes a share by 10 to 60% of itself, and typically moves a centre by 0.1 eV, or by 0.3 for an early metal's d and 0.7 for a metal's p."}, "notes": ["Our DFT code projects the states on free atoms' orbitals, made orthogonal by Löwdin's method, and our own script averages over energy, so counts and shares are approximate.", "A shell's centre is the mean energy of the middle 80% of its filled states, over all its element's atoms, and its marks are the means around their 10% and 90% points. Its count includes its share of the bonds, so a formally empty shell has one too.", "Energies are from the Fermi level, and states are counted down to −12 eV, or −17 for Hf 5d, Ga 4s and Ga 4p. A shell may have gaps between its marks, so its centre is a mean and needn't be a level. Weight in a distant band can pull a mark far out, and the centre too.", "Densities of states are of both spins, and are converged to about 5%, except beside narrow peaks and in dips. Those at the Fermi level are averaged over about 0.1 eV, so beside a steep edge they take in its tail.", "The rest of the states lies in shells that aren't named, such as most elements' outer s, or in no orbital, as between the atoms. Most metals' empty p shells aren't projected on, so their neighbours' counts and shares take in part of that weight.", "These states are calculated without spin–orbit coupling, which would split Hf 5d.", "The remaining notes are on the crystal's structure and ground state.", "r²SCAN puts the magnetic metals Cr, Fe and Co too low in energy beside many of their compounds, so one that has been made can seem unstable, most of all where that element is among its competing phases.", "r²SCAN can give a metal moments that are too large, or that the real one lacks, and can choose the wrong order."], "structure": {"cell": {"a": 6.773}, "sites": [["Hf", "4a", 0, 0, 0], ["Co", "16e", 0.6254, 0.6254, 0.6254], ["Ga", "4c", 0.25, 0.25, 0.25]], "relaxed_in": "r²SCAN", "starting_structure": "a calculated one from the Alexandria database"}, "values": {"filled_shells": {"Hf 5d": {"electrons_per_atom": 3.3, "centre_eV": -3.02, "lower_mark_eV": -6.2, "upper_mark_eV": -0.7}, "Co 3d": {"electrons_per_atom": 7.7, "centre_eV": -2.79, "lower_mark_eV": -4.7, "upper_mark_eV": -0.9}, "Ga 4s": {"electrons_per_atom": 1.2, "centre_eV": -7.57, "lower_mark_eV": -9.3, "upper_mark_eV": -3.1}, "Ga 4p": {"electrons_per_atom": 2.7, "centre_eV": -3.82, "lower_mark_eV": -6.5, "upper_mark_eV": -0.7}}, "states_at_the_fermi_level_per_eV_per_atom": 1.44, "mean_states_per_eV_per_atom_in_ranges_from_the_fermi_level": {"−1.5 to 0 eV": 0.79, "−0.3 to 0 eV": 1.03, "0 to 0.3 eV": 1.01, "0 to 1.5 eV": 0.83}, "shares_at_the_fermi_level_percent": {"Co 3d": 73, "Ga 4p": 10, "Hf 5d": 9, "Ga 4s": 1, "the rest": 8}, "states_at_the_fermi_level_per_eV_per_atom_of_its_element": {"Hf 5d": 0.74, "Co 3d": 1.57, "Ga 4s": 0.047, "Ga 4p": 0.86}}, "ground_state": {"method": "r²SCAN", "program": "our DFT code", "energy_above_hull_meV_per_atom": 102, "magnetic_order": "ferromagnetic"}, "notes_on_the_results": {"notes": ["Within 1.5 eV of the Fermi level the density of states, per eV and atom and averaged over about 0.1 eV, is highest (1.44) at the Fermi level. It stays above half of that from −0.23 to +0.23 eV. Within 1.5 eV of the Fermi level it is lowest (0.44) at +1.20 eV."]}, "run_times": {"this_property": ["Our DFT code, r²SCAN single point with density of states (6 atoms, 9×9×9 k-mesh, 17×17×17 k-mesh for the density of states, spin-polarised): 76 s on 4 vCPUs (AMD EPYC)."]}}